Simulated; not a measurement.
{"material": "Tm on AlN(0001)", "family": "contacts to nitride semiconductors", "design": {"semiconductor": "AlN", "face": "(0001)", "contact": "Tm"}, "name": "Tm on AlN(0001)", "semiconductor": "AlN", "semiconductor_face": "(0001)", "contact": "Tm", "contact_structure": "hcp", "contact_space_group": "P6_3/mmc", "spin": "none, so any magnetic order is left out", "terminating_element": null, "segregated_element": null, "method": "Periodic cells of alternating semiconductor and contact, each with two interfaces and its own orientation of the contact, which takes the strain. The learned potential PET-MAD chose each cell's endings and arrangement. Our DFT code then relaxed all but the semiconductor's middle in r²SCAN (PAW, 480 eV). That build's own runs of the bulk crystals set its energies and levels against tables of the crystals' lattices, energies of formation and HSE06 band edges. Those tables and the comparison with measurements were made beforehand, with older builds of our DFT code. A barrier joins r²SCAN's Fermi level to the bulk's HSE06 band edges through the electrostatic potential in that middle, with spin–orbit coupling in the valence edge. It is the named face's, and the interface energy is the mean of that face's and the opposite one's. The interface energy is against the bulk semiconductor and the strained contact, whose strain energy is r²SCAN's, at the chemical potentials given, which are in the middle of any range that is left free, and against the pure element for any added atoms. What any stress in that crystal adds to their difference is taken out. The comparison with measurements doesn't test that strain energy. The interface energy with no reservoir has each cell at the potentials that favour it least, of those that the two crystals allow. A relaxation has settled once its forces are under 0.12 eV/Å and the next step promises under 0.03 eV, or once they are under 0.35 eV/Å and two steps have gained under 0.03 eV.", "check_against_measurements": {"summary": "This method failed its comparison with measurements on such contacts. Against published electron barriers of 13 contacts on GaN and AlN, it was 1.16 eV off (root mean square), though studies of n-type and p-type layers differ by more than that among themselves. Within one study, the difference between two contacts was 1.00 eV off, which is worse than the 0.42 eV of predicting none. AlGaN₂, BN, most compounds and interface energies are unchecked. That comparison came before the search was made to favour stoichiometric faces, and a rerun of most of its cases was still worse than predicting none. The calculated gaps of GaN and AlN are 3.15 and 5.61 eV, against a measured 3.43 (Liu et al., MRS Proceedings) and 6.02 (Physical Review B 82, 075208, 2010). So these values are this method's, and aren't known to be a real contact's.", "properties": {}}, "notes": ["with one cell, the barrier is that of the arrangement found, and another search could give a different one", "on this polar face the barrier is rough, as the potential's slope in the semiconductor's middle is followed in a straight line to the face", "the 4f electrons of Tm are held in the core, as for a trivalent atom", "every interface is clean and at 0 K; the search lets the outer 3 to 4 Å of each crystal mix, which for a reactive metal can take up most or all of the contact, as that may be only 11 Å thick", "the search is short and can miss the lowest arrangement, and the barriers have no image lowering or band bending", "the k-mesh is shifted to leave out the zone's centre, so states at a band's very edge aren't sampled; a negative barrier means that the Fermi level lies in the band, and its size is rough", "VASP supplied the band edges' small steps from the k-mesh to the true extrema, and the spin–orbit shift", "the learned potential was given Y in place of Tm", "in choosing the cells, any more or less N than a stoichiometric face has was priced at whichever end of the semiconductor's range of chemical potentials favours it least", "the search could add or remove outer atoms, so the element that meets the contact needn't be the one that usually ends this face"], "caution": "Some of these results are doubtful; see the notes after them.", "electron_barrier_eV": 1.57, "hole_barrier_eV": 4.04, "hse06_band_gap_eV": 5.61, "interface_energy_J_per_m2": 0.04, "interface_energy_with_no_reservoir_J_per_m2": 1.22, "values_are": "means over the cells", "cells_without_a_result": 0, "barrier_standard_error_eV": 0.27, "barrier_standard_error_is": "from the 0.27 eV by which such a contact's cells usually scatter", "chemical_potentials_against_the_elements_eV": {"Al": -1.63, "N": -1.63, "Tm": 0.0}, "cells": [{"contact_face": "(0001)", "contact_strains_percent": [0.8, 0.8], "area_angstrom2": 33.4, "formula": "Al36N39Tm15", "electron_barrier_eV": 1.57, "hole_barrier_eV": 4.04, "interface_energy_J_per_m2": 0.04, "rough_electron_barrier_at_the_opposite_face_eV": 1.91, "k_mesh": [6, 6, 1], "largest_force_eV_per_angstrom": 0.078, "relaxation_settled": true, "thickest_mixed_layer_angstrom": 0.0, "contact_atoms": 15, "contact_atoms_over_3.6_angstrom_from_the_semiconductors": 9, "structure_from_the_learned_potential": {"lattice_angstrom": [[6.212, 0.0, 0.0], [-3.106, 5.38, 0.0], [1.588, -0.904, 37.487]], "species": ["Tm", "Tm", "Tm", "Tm", "Tm", "Tm", "N", "N", "N", "N", "Al", "Al", "Al", "Al", "N", "N", "N", "N", "Al", "Al", "Al", "Al", "N", "N", "N", "N", "Al", "Al", "Al", "Al", "N", "N", "N", "N", "Al", "Al", "Al", "Al", "N", "N", "N", "N", "Al", "Al", "Al", "Al", "N", "N", "N", "N", "Al", "Al", "Al", "Al", "N", "N", "N", "N", "Al", "Al", "Al", "Al", "N", "N", "N", "N", "Al", "Al", "Al", "Al", "N", "N", "N", "Al", "N", "Al", "Al", "Al", "N", "N", "N", "Tm", "Tm", "Tm", "Tm", "Tm", "Tm", "Tm", "Tm", "Tm"], "cartesian_positions_angstrom": [[1.018, 1.854, -15.26], [4.076, -0.008, -15.262], [-2.051, 3.572, -15.258], [6.182, 0.013, -12.515], [3.079, 1.803, -12.406], [-0.022, 3.591, -12.149], [1.553, 2.691, -10.38], [-1.551, 2.685, -10.38], [-0.005, 5.374, -10.38], [-0.002, -0.0, -10.279], [1.566, 4.491, -9.668], [0.003, 1.775, -9.667], [-1.574, 4.488, -9.668], [3.107, 1.788, -9.623], [1.547, 4.479, -7.792], [0.0, 1.798, -7.791], [-1.55, 4.479, -7.793], [3.106, 1.792, -7.77], [6.21, -0.001, -7.174], [-0.001, 5.371, -7.159], [1.546, 2.693, -7.159], [-1.547, 2.692, -7.159], [-0.001, -0.001, -5.29], [-1.553, 2.689, -5.282], [3.105, -0.002, -5.282], [1.552, 2.689, -5.282], [1.553, 4.483, -4.669], [3.105, 1.792, -4.669], [-1.555, 4.483, -4.669], [-0.0, 1.791, -4.669], [1.553, 4.483, -2.781], [3.106, 1.793, -2.781], [-1.553, 4.483, -2.781], [0.0, 1.793, -2.781], [0.0, 0.0, -2.193], [-1.553, 2.69, -2.193], [3.106, 0.0, -2.193], [1.553, 2.69, -2.193], [0.0, 0.0, -0.294], [-1.553, 2.69, -0.294], [3.106, 0.0, -0.294], [1.553, 2.69, -0.294], [1.553, 4.483, 0.294], [3.106, 1.793, 0.294], [-1.553, 4.483, 0.294], [0.0, 1.793, 0.294], [1.553, 4.483, 2.193], [3.106, 1.793, 2.193], [-1.553, 4.483, 2.193], [0.0, 1.793, 2.193], [0.0, 0.0, 2.781], [-1.553, 2.69, 2.781], [3.106, 0.0, 2.781], [1.553, 2.69, 2.781], [0.005, -0.011, 4.707], [-1.545, 2.699, 4.708], [3.094, 0.002, 4.707], [1.553, 2.69, 4.669], [1.544, 4.471, 5.243], [3.1, 1.808, 5.243], [-1.553, 4.483, 5.288], [0.016, 1.792, 5.244], [0.036, 1.776, 7.141], [3.106, 1.833, 7.14], [1.521, 4.464, 7.14], [-1.551, 4.484, 7.33], [4.697, 2.606, 7.709], [6.122, 0.011, 7.71], [3.161, 0.076, 7.71], [1.554, 2.692, 7.802], [3.008, 5.296, 9.624], [-1.428, 2.646, 9.624], [3.084, 0.129, 9.625], [-1.551, 4.483, 9.521], [1.553, 2.691, 9.721], [0.091, 1.654, 10.354], [1.389, 4.476, 10.356], [3.183, 1.943, 10.354], [0.429, 1.06, 12.167], [3.529, 2.533, 12.166], [0.705, 4.482, 12.168], [-1.553, 4.486, 12.702], [1.554, 2.693, 13.162], [4.66, 0.9, 13.174], [-0.518, 2.712, 16.428], [2.59, 0.872, 16.425], [2.629, 4.483, 16.424], [1.568, 2.693, 19.286], [-1.538, 4.486, 19.321], [4.674, 0.9, 19.293]]}, "structure_relaxed_in_r2scan": {"lattice_angstrom": [[6.212, 0.0, 0.0], [-3.106, 5.38, 0.0], [1.572, -0.897, 36.888]], "species": ["Tm", "Tm", "Tm", "Tm", "Tm", "Tm", "N", "N", "N", "N", "Al", "Al", "Al", "Al", "N", "N", "N", "N", "Al", "Al", "Al", "Al", "N", "N", "N", "N", "Al", "Al", "Al", "Al", "N", "N", "N", "N", "Al", "Al", "Al", "Al", "N", "N", "N", "N", "Al", "Al", "Al", "Al", "N", "N", "N", "N", "Al", "Al", "Al", "Al", "N", "N", "N", "N", "Al", "Al", "Al", "Al", "N", "N", "N", "N", "Al", "Al", "Al", "Al", "N", "N", "N", "Al", "N", "Al", "Al", "Al", "N", "N", "N", "Tm", "Tm", "Tm", "Tm", "Tm", "Tm", "Tm", "Tm", "Tm"], "cartesian_positions_angstrom": [[1.026, 1.844, -15.088], [4.094, -0.009, -15.091], [-2.049, 3.575, -15.088], [6.199, 0.006, -12.454], [3.089, 1.801, -12.355], [-0.013, 3.59, -12.144], [1.559, 2.692, -10.322], [-1.553, 2.685, -10.321], [-0.006, 5.382, -10.321], [-0.002, 0.001, -10.235], [1.561, 4.491, -9.673], [0.003, 1.781, -9.673], [-1.567, 4.488, -9.672], [3.107, 1.792, -9.602], [1.548, 4.482, -7.762], [0.001, 1.798, -7.762], [-1.55, 4.48, -7.762], [3.106, 1.793, -7.733], [6.211, 0.0, -7.184], [-0.001, 5.371, -7.167], [1.547, 2.694, -7.167], [-1.546, 2.693, -7.167], [-0.0, 0.0, -5.276], [-1.552, 2.69, -5.267], [3.105, -0.002, -5.267], [1.552, 2.691, -5.267], [1.554, 4.484, -4.682], [3.106, 1.793, -4.683], [-1.555, 4.484, -4.682], [0.0, 1.791, -4.682], [1.553, 4.483, -2.781], [3.106, 1.793, -2.781], [-1.553, 4.483, -2.781], [0.0, 1.793, -2.781], [0.0, 0.0, -2.193], [-1.553, 2.69, -2.193], [3.106, 0.0, -2.193], [1.553, 2.69, -2.193], [0.0, 0.0, -0.294], [-1.553, 2.69, -0.294], [3.106, 0.0, -0.294], [1.553, 2.69, -0.294], [1.553, 4.483, 0.294], [3.106, 1.793, 0.294], [-1.553, 4.483, 0.294], [0.0, 1.793, 0.294], [1.553, 4.483, 2.193], [3.106, 1.793, 2.193], [-1.553, 4.483, 2.193], [0.0, 1.793, 2.193], [0.0, 0.0, 2.781], [-1.553, 2.69, 2.781], [3.106, 0.0, 2.781], [1.553, 2.69, 2.781], [0.001, -0.01, 4.688], [-1.545, 2.695, 4.688], [3.097, 0.004, 4.688], [1.553, 2.69, 4.665], [1.543, 4.474, 5.261], [3.104, 1.806, 5.26], [-1.553, 4.483, 5.295], [0.013, 1.789, 5.261], [0.03, 1.772, 7.149], [3.109, 1.83, 7.148], [1.519, 4.468, 7.148], [-1.553, 4.483, 7.248], [4.698, 2.635, 7.74], [6.145, -0.007, 7.739], [3.134, 0.061, 7.74], [1.553, 2.69, 7.822], [3.008, 5.286, 9.627], [-1.422, 2.651, 9.628], [3.074, 0.132, 9.628], [-1.553, 4.483, 9.764], [1.553, 2.69, 9.726], [0.098, 1.644, 10.387], [1.375, 4.472, 10.387], [3.186, 1.952, 10.387], [0.442, 1.034, 12.176], [3.543, 2.554, 12.176], [0.675, 4.48, 12.175], [-1.551, 4.484, 12.891], [1.554, 2.69, 13.142], [4.66, 0.897, 13.161], [-0.517, 2.743, 16.324], [2.59, 0.895, 16.324], [2.637, 4.511, 16.324], [1.563, 2.705, 19.068], [-1.542, 4.498, 19.1], [4.668, 0.912, 19.078]]}}], "notes_on_the_results": {"notes": ["in cell 1 the two interfaces together hold much more N than the semiconductor's formula gives, as the search could add and remove atoms; a real contact with less N to draw on could have another barrier", "a thin film of so reactive a metal may not keep the strain whose energy is taken out of the interface energy, and that strain energy is worth under 0.01 J/m², or under 1% of a typical 1 J/m²", "the search could add or remove atoms at the chemical potentials given, as if from a reservoir, and the interface energy includes what that gained; had the two crystals been their only source, with pure elements left over, the same cells would give 1.22 J/m², or less if those elements reacted in turn", "the learned potential has this contact's own cell up to 4% from r²SCAN's, so its choice of cells is less sure", "the bulk lattices, and any relaxation that isn't's, with its printed forces, are from older builds, which hold a lanthanide's 4f shell in the core by other PAW files: pslibrary's, with an added f projector"]}, "run_times": ["structure search with the learned potential PET-MAD (90 atoms): 430 s on 16 vCPUs (AMD EPYC).", "r²SCAN relaxation in our DFT code (90 atoms): 247 s on 16 vCPUs (AMD EPYC).", "r²SCAN single point of a contact's cell in our DFT code (90 atoms): 46 s on 16 vCPUs (AMD EPYC).", "r²SCAN single point of the bulk semiconductor in our DFT code (4 atoms): 5 s on 16 vCPUs (Intel Xeon).", "r²SCAN single points of the bulk references in our DFT code (4 atoms): 5 s on 8 vCPUs (AMD EPYC).", "r²SCAN single points of the bulk references in our DFT code, 3 runs (1 to 2 atoms): 4 to 7 s each on 16 vCPUs (AMD EPYC).", "r²SCAN relaxation of the bulk contact, strained and unstrained, in our DFT code (2 atoms): 51 s on 4 vCPUs (Intel Xeon)."]}